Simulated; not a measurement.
{"subject": "A step of wet etching: the Si–N bond of SiF₃–N(SiH₃)₂, attacked in water by H₃PO₄ with H₃O⁺, with 3 further water molecules", "context": "The cluster is a free molecule that stands for one site of silicon nitride, with no lattice to hold it. The etchant is met in hot phosphoric acid. Clusters and etchants are crossed systematically, so this needn't be a workable etch, and one step's rate isn't a film's etch rate.", "cluster_smiles": "F[Si:1](F)(F)[N:2]([SiH3])[SiH3]", "etchant_smiles": "[OH:3]P(O)(O)=O.[OH3+]", "numbered_atoms": "1 is the centre, 2 leaves it, and 3 or an atom like it attacks. Protons on N, O, S and halogens are free to move, so the names are of the starting forms.", "total_charge": 1, "method": {"search": "A learned potential (OrbMol-v2), with a correction for the solvent that we fitted to DFT, searched at random for the complexes, intermediates and saddles, with protons passing directly or by way of the other molecules. It kept only paths on which the named etchant breaks the named bond, though a water may bind the centre too, and which leave the cluster's other bonds whole. So an attack by another of the molecules, on another bond or on a capping group may be faster. Most of that search ran on a quicker network that we taught to copy the potential, which then refined the lowest. All structures are closed shells, so no path by way of radicals, or of the solid's own electrons and holes, was searched.", "structures_and_vibrations": "B3LYP-D4 in PySCF, in a C-PCM continuum of water with SMD's radii (but at least 2 Å for metals), then converged the lowest candidates, followed each saddle downhill to both its ends by relaxations in short steps, and gave the vibrations, by differences of its forces. Its basis is def2-SVP on H to F, and def2-TZVP on heavier atoms without the main groups' f functions, with diffuse functions on N, chalcogens and halogens. Every structure, vibration and energy here is from DFT or beyond. ", "energies": "Final energies are single points by PySCF, in the def2-TZVPD basis with density fitting, in SMD's continuum of water at 25 °C, with SMD18's radii for Br and I and at least 2 Å for each metal. Elements past Kr have def2's scalar-relativistic core potentials, and there is no other relativity, no spin–orbit coupling and no counterpoise correction. The second continuum is C-PCM, with 1.2 times the van der Waals radii (1.32 Å for H, and at least 2.4 Å for metals) and no surface tensions. The values in a vacuum are on the same structures. There most ions with two or more negative charges don't bind their last electrons, which only the basis holds in. CCSD(T) is a composite estimate of its basis limit in a vacuum, with ωB97M-V's solvation energy added: Hartree–Fock in quadruple zeta, MP2's correlation extrapolated from triple and quadruple zeta (both by PySCF), and Psi4's DLPNO-CCSD(T) less its local MP2 in triple zeta, with its normal cut-offs, but for a tight one on pairs and looser ones on triples. The bases are jun-cc-pV(n+d)Z for H, B to F and Al to Cl, cc-pwCVnZ for the d block, and aug-cc-pwCVnZ less its highest diffuse shell for the heavier p block, with core potentials from Cu on. The d block's outer cores and the heavier p block's d shells are correlated, and other cores are frozen. On 14 small reactions of ours, the local approximation was 0.014 eV (0.6% of their mean size) from canonical CCSD(T) on average, and at most 0.04 eV (3%), and bound every complex a little too weakly.", "charges_and_bond_orders": "Charges, Wiberg's bond orders (both in intrinsic atomic orbitals) and frontier levels are ωB97M-V's in SMD. Atoms are numbered by their lines in that point's own structure, and angles are in degrees.", "free_energies": "A free energy adds to each method's energy the zero-point and thermal terms of a rigid rotor and harmonic oscillator, with Grimme's free-rotor entropy for soft modes, at 1 mol/L. Each state is the lowest arrangement that was found for it, with no symmetry number or entropy of conformers, so values are for one bond. Changes of conformer and of hydrogen bonds, the moves of protons away from an intermediate's centre or within the reactants' and products' complexes, and a metal's uptake of water are all taken to be fast.", "barriers_and_rates": "The barrier is the largest rise in free energy along the path, from the separate reactants, their complex, or any intermediate that is reached before that rise's top. B3LYP-D4, with estimated thermal terms, judges which minima off the path are so reached. But where such a minimum seemed deep enough to raise the barrier, and its way in lay within about 30 kJ/mol of that top, ωB97M-V at 25 °C settles it for all methods. Every method's barrier is along the path that is lowest by ωB97M-V, which needn't be its own lowest. Rates are Eyring's, with no tunnelling or recrossing. The continuum is that of pure water at 25 °C at every temperature, which is a rough stand-in for a hot or concentrated bath, and its own entropy is counted in the energy. Bringing molecules together costs a gas's entropy here, so a barrier from the separate reactants probably grows too fast with temperature, by roughly 15 kJ/mol in 100 K, and these rates give no reliable activation energy."}, "known_errors": "These calculations missed their check against measurements, in every method. On 31 measured rates of molecules in water, ωB97M-V's barriers are 13 kJ/mol (17%) off on average, which is over a hundredfold in rate. It orders 49 of 53 clearly different pairs of molecules' rates rightly, but its differences are about as far off as the measured ones are large. Against 19 etch rates of Si, Ge and their compounds, each taken as one site's barrier, it's 27 kJ/mol (30%) off, and orders only 16 of 21 clear pairs rightly, so it doesn't predict selectivities. Its 22 activation energies are 30 kJ/mol (51%) too low on average. No molecule tested an oxidation, fluoride's attack on Si, or any bond of Si or Ge but Si–O, and nothing tested HfO₂, ZrO₂, a low-k film or any III–V compound but AlN. For Si–N bonds, ωB97M-V's barriers are 38 kJ/mol (40%) too low on average against six etch rates of silicon nitride, and they wrongly make it faster than silica in dilute HF. In our own tests, three new searches in place of the one, with an earlier and less thorough way of following them up, moved 102 barriers by 4 kJ/mol (6%) on average, 13 of them by over 10, and by at most 26. Converging and vibrating the structures again in a triple-zeta basis on every atom moved 21 smaller cases' barriers by 1.2 kJ/mol (1.4%) on average, and by at most 4. The forces leave out the grid's response. Adding it, on a finer grid, moved 34 structures' free energies by 0.3 kJ/mol on average (0.4% of a typical barrier), and by at most 3.", "separate_reactants": {"about": "The zero of every level is the cluster alone at 1 mol/L, and the etchant together with its waters at 1 mol/L, each in the continuum. That leaves out the coming together of H₃PO₄ and H₃O⁺ from a dilute bath, whose free energy is +10 kJ/mol by ωB97M-V at 1 mol/L, from three waters round each. The etchant's waters are arranged as in a further search, for forms with fewer hydrogen bonds, whose softer vibrations lower the free energy. ", "cluster": {"centre": "Si2", "centre's_charge": 2.08, "centre's_neighbours": [{"atoms": "Si2–N5", "group": "N(Si)(Si), which leaves", "length_ang": 1.675, "bond_order": 0.83, "charge": -1.36, "hydrogen_bonds_accepted": 0}, {"atoms": "Si2–F1", "group": "F", "length_ang": 1.591, "bond_order": 0.66, "charge": -0.56, "hydrogen_bonds_accepted": 0, "angle_from_the_leaving_atom": 114}, {"atoms": "Si2–F3", "group": "F", "length_ang": 1.592, "bond_order": 0.65, "charge": -0.56, "hydrogen_bonds_accepted": 0, "angle_from_the_leaving_atom": 110}, {"atoms": "Si2–F4", "group": "F", "length_ang": 1.592, "bond_order": 0.66, "charge": -0.56, "hydrogen_bonds_accepted": 0, "angle_from_the_leaving_atom": 114}], "highest_filled_eV": -10.519, "lowest_empty_eV": 0.73}, "etchant_with_its_waters": {"molecules": "H₄PO₄⁺ + 4 H₂O", "highest_filled_eV": -12.009, "imaginary_modes_counted_as_real_per_cm": ["22i"]}}, "mechanism": "associative: the centre takes a new group, and the bond breaks afterwards", "lowest_path_found": [{"point": "the reactants' complex", "molecules": "Si₃H₆NF₃ + H₃PO₄ + H₃O⁺ + 3 H₂O", "free_energy_at_25_C_kJ_per_mol": {"ωB97M-V": 41.0, "PBE0-D3(BJ)": 42.3, "r²SCAN-D4": 41.0, "LC-ωPBE-D3(BJ)": 45.1, "ωB97M-V in C-PCM": 55.5}, "energy_without_thermal_terms_by_ωB97M-V_kJ_per_mol": -48.5, "centre": "Si2", "centre's_charge": 2.04, "centre's_neighbours": [{"atoms": "Si2–N5", "group": "N(Si)(Si), which leaves", "length_ang": 1.68, "bond_order": 0.83, "charge": -1.35, "hydrogen_bonds_accepted": 0}, {"atoms": "Si2–F1", "group": "F", "length_ang": 1.605, "bond_order": 0.63, "charge": -0.57, "hydrogen_bonds_accepted": 0, "angle_from_the_leaving_atom": 108}, {"atoms": "Si2–F3", "group": "F", "length_ang": 1.588, "bond_order": 0.66, "charge": -0.56, "hydrogen_bonds_accepted": 0, "angle_from_the_leaving_atom": 116}, {"atoms": "Si2–F4", "group": "F", "length_ang": 1.597, "bond_order": 0.64, "charge": -0.56, "hydrogen_bonds_accepted": 0, "angle_from_the_leaving_atom": 117}]}, {"point": "saddle 1", "what": "Between the two ends of its descents, Si2–O12 forms.", "unstable_mode_per_cm": "96i", "that_mode_mostly_changes": ["Si2–O12"], "free_energy_at_25_C_kJ_per_mol": {"ωB97M-V": 44.9, "PBE0-D3(BJ)": 48.7, "r²SCAN-D4": 46.6, "LC-ωPBE-D3(BJ)": 49.0, "ωB97M-V in C-PCM": 64.5}, "energy_without_thermal_terms_by_ωB97M-V_kJ_per_mol": -48.6, "centre": "Si2", "centre's_charge": 2.0, "centre's_neighbours": [{"atoms": "Si2–N5", "group": "N(Si)(Si), which leaves", "length_ang": 1.691, "bond_order": 0.81, "charge": -1.34, "hydrogen_bonds_accepted": 0}, {"atoms": "Si2–F1", "group": "F", "length_ang": 1.607, "bond_order": 0.63, "charge": -0.57, "hydrogen_bonds_accepted": 0, "angle_from_the_leaving_atom": 122}, {"atoms": "Si2–F3", "group": "F", "length_ang": 1.601, "bond_order": 0.64, "charge": -0.57, "hydrogen_bonds_accepted": 0, "angle_from_the_leaving_atom": 119}, {"atoms": "Si2–F4", "group": "F", "length_ang": 1.632, "bond_order": 0.59, "charge": -0.59, "hydrogen_bonds_accepted": 0, "angle_from_the_leaving_atom": 102}, {"atoms": "Si2–O12", "group": "O(P)", "length_ang": 2.285, "bond_order": 0.2, "charge": -0.96, "hydrogen_bonds_accepted": 1, "angle_from_the_leaving_atom": 84}]}, {"point": "intermediate 1", "what": "an adduct", "molecules": "Si₃H₉PNO₄F₃ + H₃O⁺ + 3 H₂O", "free_energy_at_25_C_kJ_per_mol": {"ωB97M-V": 32.7, "PBE0-D3(BJ)": 34.1, "r²SCAN-D4": 34.5, "LC-ωPBE-D3(BJ)": 31.9, "ωB97M-V in C-PCM": 62.4}, "energy_without_thermal_terms_by_ωB97M-V_kJ_per_mol": -64.5, "centre": "Si2", "centre's_charge": 1.97, "centre's_neighbours": [{"atoms": "Si2–N5", "group": "N(Si)(Si), which leaves", "length_ang": 1.722, "bond_order": 0.76, "charge": -1.34, "hydrogen_bonds_accepted": 0}, {"atoms": "Si2–F1", "group": "F", "length_ang": 1.682, "bond_order": 0.53, "charge": -0.61, "hydrogen_bonds_accepted": 0, "angle_from_the_leaving_atom": 94}, {"atoms": "Si2–F3", "group": "F", "length_ang": 1.633, "bond_order": 0.6, "charge": -0.59, "hydrogen_bonds_accepted": 0, "angle_from_the_leaving_atom": 123}, {"atoms": "Si2–F4", "group": "F", "length_ang": 1.654, "bond_order": 0.56, "charge": -0.56, "hydrogen_bonds_accepted": 1, "angle_from_the_leaving_atom": 121}, {"atoms": "Si2–O12", "group": "O(P)", "length_ang": 1.82, "bond_order": 0.46, "charge": -0.96, "hydrogen_bonds_accepted": 0, "angle_from_the_leaving_atom": 91}]}, {"point": "saddle 2", "what": "Between the two ends of its descents, H29 moves from O14 to N5.", "unstable_mode_per_cm": "1002i", "that_mode_mostly_changes": ["N5–H29", "O14–H29"], "free_energy_at_25_C_kJ_per_mol": {"ωB97M-V": 49.3, "PBE0-D3(BJ)": 44.2, "r²SCAN-D4": 41.8, "LC-ωPBE-D3(BJ)": 44.3, "ωB97M-V in C-PCM": 63.7}, "energy_without_thermal_terms_by_ωB97M-V_kJ_per_mol": -35.9, "centre": "Si2", "centre's_charge": 1.99, "centre's_neighbours": [{"atoms": "Si2–N5", "group": "NH(Si)(Si), which leaves", "length_ang": 1.797, "bond_order": 0.62, "charge": -1.22, "hydrogen_bonds_accepted": 0}, {"atoms": "Si2–F1", "group": "F", "length_ang": 1.619, "bond_order": 0.63, "charge": -0.58, "hydrogen_bonds_accepted": 0, "angle_from_the_leaving_atom": 120}, {"atoms": "Si2–F3", "group": "F", "length_ang": 1.63, "bond_order": 0.61, "charge": -0.57, "hydrogen_bonds_accepted": 1, "angle_from_the_leaving_atom": 122}, {"atoms": "Si2–F4", "group": "F", "length_ang": 1.675, "bond_order": 0.54, "charge": -0.61, "hydrogen_bonds_accepted": 0, "angle_from_the_leaving_atom": 92}, {"atoms": "Si2–O12", "group": "O(P)", "length_ang": 1.785, "bond_order": 0.49, "charge": -0.96, "hydrogen_bonds_accepted": 0, "angle_from_the_leaving_atom": 87}], "other_changing_bonds": [{"atoms": "N5–H29", "length_ang": 1.278, "bond_order": 0.44}, {"atoms": "O14–H29", "length_ang": 1.252, "bond_order": 0.39}]}, {"point": "intermediate 2", "what": "an adduct", "molecules": "Si₃H₉PNO₄F₃ + H₃O⁺ + 3 H₂O", "free_energy_at_25_C_kJ_per_mol": {"ωB97M-V": 29.3, "PBE0-D3(BJ)": 26.3, "r²SCAN-D4": 25.2, "LC-ωPBE-D3(BJ)": 25.3, "ωB97M-V in C-PCM": 47.1}, "energy_without_thermal_terms_by_ωB97M-V_kJ_per_mol": -67.0, "centre": "Si2", "centre's_charge": 2.01, "centre's_neighbours": [{"atoms": "Si2–N5", "group": "NH(Si)(Si), which leaves", "length_ang": 1.952, "bond_order": 0.46, "charge": -1.1, "hydrogen_bonds_accepted": 0}, {"atoms": "Si2–F1", "group": "F", "length_ang": 1.668, "bond_order": 0.56, "charge": -0.59, "hydrogen_bonds_accepted": 1, "angle_from_the_leaving_atom": 177}, {"atoms": "Si2–F3", "group": "F", "length_ang": 1.625, "bond_order": 0.6, "charge": -0.57, "hydrogen_bonds_accepted": 0, "angle_from_the_leaving_atom": 87}, {"atoms": "Si2–F4", "group": "F", "length_ang": 1.623, "bond_order": 0.61, "charge": -0.58, "hydrogen_bonds_accepted": 0, "angle_from_the_leaving_atom": 88}, {"atoms": "Si2–O12", "group": "O(P)", "length_ang": 1.656, "bond_order": 0.65, "charge": -0.97, "hydrogen_bonds_accepted": 0, "angle_from_the_leaving_atom": 88}]}, {"point": "saddle 3", "what": "Between the two ends of its descents, Si2–N5 breaks.", "unstable_mode_per_cm": "73i", "that_mode_mostly_changes": ["Si2–N5"], "free_energy_at_25_C_kJ_per_mol": {"ωB97M-V": 43.5, "PBE0-D3(BJ)": 42.2, "r²SCAN-D4": 37.7, "LC-ωPBE-D3(BJ)": 45.7, "ωB97M-V in C-PCM": 61.3}, "energy_without_thermal_terms_by_ωB97M-V_kJ_per_mol": -43.7, "centre": "Si2", "centre's_charge": 2.1, "centre's_neighbours": [{"atoms": "Si2–N5", "group": "NH(Si)(Si), which leaves", "length_ang": 2.645, "bond_order": 0.14, "charge": -1.16, "hydrogen_bonds_accepted": 0}, {"atoms": "Si2–F1", "group": "F", "length_ang": 1.607, "bond_order": 0.63, "charge": -0.57, "hydrogen_bonds_accepted": 0, "angle_from_the_leaving_atom": 177}, {"atoms": "Si2–F3", "group": "F", "length_ang": 1.584, "bond_order": 0.67, "charge": -0.55, "hydrogen_bonds_accepted": 0, "angle_from_the_leaving_atom": 77}, {"atoms": "Si2–F4", "group": "F", "length_ang": 1.583, "bond_order": 0.67, "charge": -0.55, "hydrogen_bonds_accepted": 0, "angle_from_the_leaving_atom": 78}, {"atoms": "Si2–O12", "group": "O(P)", "length_ang": 1.608, "bond_order": 0.72, "charge": -0.97, "hydrogen_bonds_accepted": 0, "angle_from_the_leaving_atom": 78}]}, {"point": "the products' complex", "molecules": "SiH₃PO₅F₃⁻ + Si₂H₈N⁺ + H₃O⁺ + 2 H₂O", "free_energy_at_25_C_kJ_per_mol": {"ωB97M-V": 8.0, "PBE0-D3(BJ)": 7.6, "r²SCAN-D4": 6.2, "LC-ωPBE-D3(BJ)": 6.1, "ωB97M-V in C-PCM": 28.0}, "energy_without_thermal_terms_by_ωB97M-V_kJ_per_mol": -94.7, "centre": "Si2", "centre's_charge": 2.02, "centre's_neighbours": [{"atoms": "Si2–N5", "group": "NH₂(Si)(Si), which leaves", "length_ang": 3.861, "bond_order": 0, "charge": -0.95, "hydrogen_bonds_accepted": 0}, {"atoms": "Si2–F1", "group": "F", "length_ang": 1.627, "bond_order": 0.6, "charge": -0.59, "hydrogen_bonds_accepted": 0}, {"atoms": "Si2–F3", "group": "F", "length_ang": 1.676, "bond_order": 0.55, "charge": -0.63, "hydrogen_bonds_accepted": 0}, {"atoms": "Si2–F4", "group": "F", "length_ang": 1.625, "bond_order": 0.61, "charge": -0.59, "hydrogen_bonds_accepted": 0}, {"atoms": "Si2–O8", "group": "O(P)", "length_ang": 1.772, "bond_order": 0.5, "charge": -0.98, "hydrogen_bonds_accepted": 0}, {"atoms": "Si2–O16", "group": "OH", "length_ang": 1.681, "bond_order": 0.66, "charge": -0.85, "hydrogen_bonds_accepted": 2}]}], "barrier": {"at_25_C_kJ_per_mol": {"ωB97M-V": 49.3, "PBE0-D3(BJ)": 48.7, "r²SCAN-D4": 46.6, "LC-ωPBE-D3(BJ)": 49.0, "ωB97M-V in C-PCM": 64.5}, "range_over_the_methods_kJ_per_mol": 17.9, "that_range_as_percent_of_ωB97M-V's_barrier": 36, "by_ωB97M-V_it_runs": "from the separate reactants to saddle 2", "its_parts_by_ωB97M-V_kJ_per_mol": {"energy_in_a_vacuum": 15.8, "the_continuum": -51.7, "zero_point_energy": 12.4, "thermal_enthalpy": -8.5, "minus_T_times_entropy": 81.3}, "the_same_rise_by_the_structures'_B3LYP-D4_kJ_per_mol": 41.3}, "rates": [{"celsius": 25, "barrier_by_ωB97M-V_kJ_per_mol": 49.3, "log10_of_the_rate_per_second_with_1_mol_per_L_of_etchant_with_its_parts_together": {"ωB97M-V": 4.2, "PBE0-D3(BJ)": 4.3, "r²SCAN-D4": 4.6, "LC-ωPBE-D3(BJ)": 4.2, "ωB97M-V in C-PCM": 1.5}}, {"celsius": 80, "barrier_by_ωB97M-V_kJ_per_mol": 63.3, "log10_of_the_rate_per_second_with_1_mol_per_L_of_etchant_with_its_parts_together": {"ωB97M-V": 3.5, "PBE0-D3(BJ)": 3.6, "r²SCAN-D4": 3.9, "LC-ωPBE-D3(BJ)": 3.6, "ωB97M-V in C-PCM": 1.3}}, {"celsius": 160, "barrier_by_ωB97M-V_kJ_per_mol": 83.3, "log10_of_the_rate_per_second_with_1_mol_per_L_of_etchant_with_its_parts_together": {"ωB97M-V": 2.9, "PBE0-D3(BJ)": 3.0, "r²SCAN-D4": 3.3, "LC-ωPBE-D3(BJ)": 3.0, "ωB97M-V in C-PCM": 1.1}}], "ways_into_side_wells": [{"from": "intermediate 2", "to": "an adduct", "point": "saddle 4", "what": "Between the two ends of its descents, Si2–O16 forms.", "unstable_mode_per_cm": "62i", "that_mode_mostly_changes": ["Si2–O16"], "free_energy_at_25_C_kJ_per_mol": {"ωB97M-V": 50.1, "PBE0-D3(BJ)": 54.1, "r²SCAN-D4": 51.9, "LC-ωPBE-D3(BJ)": 49.0, "ωB97M-V in C-PCM": 62.9}, "energy_without_thermal_terms_by_ωB97M-V_kJ_per_mol": -35.7, "centre": "Si2", "centre's_charge": 2.0, "centre's_neighbours": [{"atoms": "Si2–N5", "group": "NH(Si)(Si), which leaves", "length_ang": 1.951, "bond_order": 0.47, "charge": -1.09, "hydrogen_bonds_accepted": 0}, {"atoms": "Si2–F1", "group": "F", "length_ang": 1.617, "bond_order": 0.61, "charge": -0.58, "hydrogen_bonds_accepted": 0, "angle_from_the_leaving_atom": 90}, {"atoms": "Si2–F3", "group": "F", "length_ang": 1.623, "bond_order": 0.61, "charge": -0.57, "hydrogen_bonds_accepted": 0, "angle_from_the_leaving_atom": 86}, {"atoms": "Si2–F4", "group": "F", "length_ang": 1.664, "bond_order": 0.56, "charge": -0.59, "hydrogen_bonds_accepted": 1, "angle_from_the_leaving_atom": 176}, {"atoms": "Si2–O12", "group": "O(P)", "length_ang": 1.675, "bond_order": 0.6, "charge": -0.96, "hydrogen_bonds_accepted": 0, "angle_from_the_leaving_atom": 88}, {"atoms": "Si2–O16", "group": "OH₂", "length_ang": 3.175, "bond_order": 0.04, "charge": -0.81, "hydrogen_bonds_accepted": 0, "angle_from_the_leaving_atom": 98}]}], "net_reaction": {"about": "That bond's reaction with the neutral reagent, between separate molecules in the continuum with no explicit water, each at 1 mol/L but for water, which is pure. Against eight measured equilibria, ωB97M-V's net reactions are 28 kJ/mol (109%) too favourable for the four in which HF replaces a borate's OH, and 6 (47%) off on average for the rest.", "smiles": "F[Si](F)(F)N([SiH3])[SiH3] + O=P(O)(O)O >> O=P(O)(O)O[Si](F)(F)F + [SiH3]N[SiH3]", "free_energy_at_25_C_kJ_per_mol": {"ωB97M-V": -13.8, "PBE0-D3(BJ)": -12.5, "r²SCAN-D4": -17.3, "LC-ωPBE-D3(BJ)": -10.6, "CCSD(T)": -16.5, "ωB97M-V in C-PCM": -17.0}, "energy_without_thermal_terms_by_ωB97M-V_kJ_per_mol": -10.4}, "other_saddles_or_held_points": {"about": "These are the structures' own B3LYP-D4 energies, with no thermal terms, above the reactants' complex. None is on the paths above.", "list": [{"between": ["the products' complex", "an adduct"], "is_a_saddle": true, "energy_kJ_per_mol": 7.1, "changing_bonds_ang": ["Si–N 3.15"]}]}, "starts_in_the_search": 10113, "series": ["Si–N(SiH₃)₂, with NH₂ or F on the centre, in which what changes is the number of F groups on the centre", "SiF₃ bound to N, in which what changes is the group that leaves", "SiF₃ bound to SiH₃ through a bridge, in which what changes is the bridge", "SiF₃–N(SiH₃)₂ with each etchant"], "structures_ang": {"the separate cluster": ["F -1.927 -1.935 0.408", "Si -1.650 -0.385 0.175", "F -2.467 0.034 -1.125", "F -2.358 0.335 1.406", "N -0.030 0.000 -0.006", "Si 1.137 -0.373 1.275", "Si 0.601 0.782 -1.466", "H 1.771 0.876 1.752", "H 2.174 -1.291 0.753", "H 0.373 -1.018 2.368", "H 2.046 0.982 -1.212", "H 0.401 -0.089 -2.646", "H -0.073 2.082 -1.682"], "the reactants' complex": ["F 0.817 3.362 -2.035", "Si 0.606 1.920 -1.363", "F 1.052 2.136 0.146", "F -0.985 1.786 -1.408", "N 1.500 0.796 -2.234", "Si 2.482 -0.496 -1.530", "Si 1.544 0.877 -4.003", "O -1.301 -1.714 -1.740", "P -1.078 -1.375 -0.218", "O -2.478 -0.873 0.241", "O -0.832 -2.767 0.455", "O 0.022 -0.396 0.028", "O -0.921 1.677 3.184", "O -2.652 1.595 1.013", "O -0.024 -2.572 2.985", "O 0.743 -0.085 2.453", "H 3.709 -0.547 -2.368", "H 1.817 -1.813 -1.635", "H 2.852 -0.175 -0.140", "H 0.313 1.560 -4.464", "H 2.738 1.616 -4.474", "H 1.591 -0.513 -4.510", "H -0.552 -2.138 -2.196", "H -2.553 0.102 0.524", "H -0.535 -2.739 1.415", "H -1.587 1.697 2.456", "H -1.418 1.463 3.989", "H 0.531 -0.160 1.454", "H -3.564 1.886 1.177", "H -2.326 2.153 0.285", "H -0.740 -2.693 3.631", "H 0.671 -3.199 3.247", "H 0.066 0.615 2.823", "H 0.494 -0.987 2.814"], "saddle 1": ["F 1.247 -1.386 -1.581", "Si 1.538 0.186 -1.416", "F 2.147 0.538 0.022", "F 2.932 0.201 -2.266", "N 0.624 1.347 -2.237", "Si -0.533 2.426 -1.466", "Si 0.904 1.593 -3.960", "O -2.733 -0.385 0.590", "P -1.468 -0.962 -0.111", "O -1.941 -1.330 -1.563", "O -1.144 -2.330 0.539", "O -0.308 -0.001 -0.083", "O 0.257 0.764 2.378", "O 1.649 -1.181 3.133", "O 1.311 -2.938 1.020", "O -2.287 0.479 3.047", "H -0.120 2.763 -0.088", "H -0.515 3.668 -2.281", "H -1.914 1.892 -1.488", "H 1.255 0.300 -4.588", "H -0.360 2.100 -4.543", "H 1.983 2.579 -4.212", "H -2.611 -0.050 1.534", "H -2.279 -0.599 -2.113", "H -0.166 -2.577 0.699", "H 0.122 0.574 1.400", "H 0.847 -0.032 2.737", "H -0.663 0.687 2.774", "H 1.621 -1.831 2.389", "H 2.583 -0.942 3.239", "H 1.852 -2.786 0.226", "H 1.431 -3.877 1.241", "H -2.763 1.288 3.298", "H -2.501 -0.177 3.733"], "intermediate 1": ["F 0.140 -1.859 -2.931", "Si 0.151 -0.835 -1.597", "F 0.319 0.456 -2.582", "F -1.406 -1.282 -1.258", "N 1.480 -1.626 -0.839", "Si 2.519 -2.653 -1.810", "Si 1.763 -1.489 0.884", "O -1.340 2.448 -0.654", "P -0.130 1.805 0.081", "O -0.267 1.996 1.619", "O 1.065 2.641 -0.399", "O 0.005 0.315 -0.193", "O -3.774 1.752 0.061", "O -2.951 -0.582 0.805", "O -1.503 0.038 2.860", "O 3.331 1.647 -0.850", "H 1.922 -3.980 -2.101", "H 2.883 -1.990 -3.084", "H 3.767 -2.873 -1.040", "H 0.516 -1.687 1.658", "H 2.697 -2.581 1.254", "H 2.388 -0.205 1.284", "H -2.270 2.195 -0.362", "H -0.735 1.264 2.132", "H 1.994 2.190 -0.557", "H -4.414 1.770 -0.671", "H -4.161 2.294 0.770", "H -3.348 0.313 0.519", "H -2.345 -0.870 0.076", "H -2.383 -0.401 1.633", "H -0.887 -0.662 3.142", "H -2.017 0.280 3.649", "H 3.725 1.282 -0.040", "H 3.267 0.892 -1.459"], "saddle 2": ["F -1.023 0.435 -2.208", "Si 0.382 -0.235 -1.764", "F 1.763 0.426 -2.323", "F 0.338 -1.271 -3.079", "N 0.393 -1.606 -0.602", "Si 0.060 -3.257 -1.262", "Si 1.774 -1.559 0.575", "O -1.401 2.558 -0.082", "P 0.055 2.171 0.280", "O 0.241 2.072 1.818", "O 0.920 3.349 -0.195", "O 0.472 0.846 -0.348", "O 3.079 2.761 -1.325", "O -1.635 -1.238 0.863", "O -3.224 0.723 -0.123", "O -0.902 0.116 3.088", "H -1.210 -3.219 -2.011", "H 1.195 -3.733 -2.075", "H -0.095 -4.114 -0.066", "H 1.286 -1.048 1.868", "H 2.229 -2.960 0.710", "H 2.858 -0.726 0.023", "H -2.124 1.841 -0.069", "H -0.222 1.317 2.315", "H 1.846 3.123 -0.634", "H 2.877 1.893 -1.724", "H 3.801 2.593 -0.696", "H -2.269 -0.598 0.446", "H -0.622 -1.383 0.142", "H -1.379 -0.813 1.724", "H -3.561 0.598 -1.026", "H -4.004 0.908 0.427", "H -0.267 -0.354 3.654", "H -1.630 0.384 3.674"], "intermediate 2": ["F 2.263 -1.401 -0.898", "Si 0.916 -1.265 0.077", "F 1.835 -0.696 1.290", "F 0.603 -2.850 -0.074", "N -0.602 -1.159 1.300", "Si -0.224 -1.677 3.005", "Si -2.130 -1.910 0.659", "O -1.029 1.574 -2.233", "P 0.254 0.825 -2.097", "O 1.504 1.704 -1.764", "O 0.580 0.096 -3.421", "O 0.119 -0.211 -0.921", "O 1.450 2.669 0.668", "O -0.939 1.688 1.582", "O 2.800 -1.142 -3.592", "O -2.555 2.044 -0.326", "H 0.667 -2.849 2.931", "H 0.389 -0.532 3.700", "H -1.516 -2.039 3.627", "H -2.142 -3.308 1.133", "H -3.248 -1.139 1.240", "H -2.127 -1.832 -0.812", "H -0.073 2.094 1.323", "H 1.512 2.120 -0.841", "H 1.481 -0.399 -3.520", "H -0.781 -0.132 1.380", "H 1.531 3.636 0.717", "H 2.192 2.323 1.192", "H -1.167 2.047 2.453", "H -1.952 1.914 0.511", "H 2.853 -1.482 -2.679", "H 2.751 -1.927 -4.161", "H -1.943 1.827 -1.156", "H -3.274 1.387 -0.291"], "saddle 3": ["F 2.393 -1.570 -1.104", "Si 1.124 -1.398 -0.133", "F 1.835 -0.928 1.202", "F 0.563 -2.878 -0.094", "N -0.893 -1.160 1.561", "Si -0.410 -1.794 3.127", "Si -2.347 -1.740 0.771", "O -1.388 1.300 -1.946", "P -0.048 0.676 -2.094", "O 1.170 1.647 -2.081", "O 0.040 -0.133 -3.406", "O 0.197 -0.310 -0.869", "O -0.374 1.806 1.743", "O -2.288 2.254 0.200", "O 2.245 -1.208 -4.053", "O 1.864 2.447 0.288", "H 0.325 -3.068 2.940", "H 0.454 -0.794 3.790", "H -1.589 -2.067 3.990", "H -2.222 -1.680 -0.701", "H -2.535 -3.148 1.198", "H -3.530 -0.940 1.177", "H -1.958 1.847 -0.696", "H 1.453 2.012 -1.175", "H 0.952 -0.542 -3.677", "H -0.823 -0.132 1.564", "H -0.381 2.274 2.592", "H 0.463 2.064 1.283", "H -3.076 1.759 0.490", "H -1.515 2.093 0.899", "H 2.853 -0.594 -4.497", "H 2.686 -1.443 -3.218", "H 2.652 1.961 0.584", "H 2.105 3.387 0.345"], "the products' complex": ["F -2.195 -1.408 1.619", "Si -0.728 -0.878 2.083", "F -0.547 -2.181 3.121", "F -0.689 0.161 3.332", "N 0.146 -1.451 -1.634", "Si -1.641 -1.735 -1.934", "Si 1.358 -2.547 -2.464", "O -0.863 0.470 0.940", "P -1.508 1.816 0.632", "O -1.278 2.303 -0.748", "O -3.072 1.757 0.881", "O -0.907 2.779 1.756", "O 1.908 2.497 2.018", "O 0.932 1.230 -1.804", "O 2.238 0.628 0.336", "O 0.641 -1.318 1.213", "H -2.341 -0.498 -1.556", "H -1.747 -2.036 -3.375", "H -1.998 -2.892 -1.095", "H 1.310 -2.184 -3.892", "H 2.659 -2.260 -1.835", "H 0.889 -3.924 -2.215", "H 1.690 -0.139 0.678", "H 2.129 1.396 1.029", "H -3.358 1.522 1.782", "H 2.160 2.220 2.913", "H -1.184 3.710 1.689", "H 0.325 -1.491 -0.605", "H 0.122 1.730 -1.511", "H 1.324 1.712 -2.547", "H 0.940 2.648 2.052", "H 1.790 0.927 -0.534", "H 1.098 -2.110 1.540", "H 0.394 -0.454 -1.867"], "saddle 4": ["F -2.571 -0.464 0.217", "Si -1.067 -0.853 0.667", "F -0.910 -1.343 2.207", "F -1.210 -2.433 0.166", "N -0.805 0.958 1.343", "Si -1.943 1.408 2.701", "Si 0.901 1.450 1.768", "O -0.642 0.682 -2.648", "P 0.392 -0.276 -2.020", "O 0.400 -1.589 -2.806", "O 1.785 0.370 -2.104", "O 0.046 -0.495 -0.532", "O 3.583 -0.559 -0.569", "O -1.452 2.521 -1.062", "O -1.455 -3.216 -2.475", "O 1.847 -1.976 1.235", "H -3.125 0.532 2.662", "H -2.302 2.823 2.480", "H -1.177 1.239 3.952", "H 1.409 0.483 2.754", "H 1.697 1.494 0.533", "H 0.778 2.798 2.368", "H -0.964 1.465 -2.065", "H -2.284 -2.961 -2.912", "H 2.539 -0.010 -1.507", "H 4.248 -1.110 -1.015", "H -1.062 1.562 0.532", "H 4.084 0.150 -0.131", "H -0.995 3.375 -1.144", "H -2.399 2.722 -1.154", "H -0.414 -2.263 -2.708", "H -1.618 -3.113 -1.516", "H 2.207 -1.868 2.127", "H 2.479 -1.503 0.658"]}, "run_times": ["search by a learned potential (OrbMol-v2) plus a model of solvation (34 atoms): 1,244 s on 32 vCPUs (AMD EPYC).", "convergence of saddles, with the descents to their ends, by B3LYP-D4 in C-PCM water, in PySCF, 5 runs (34 atoms): 785 to 1,412 s each on 16 vCPUs (AMD EPYC).", "relaxation of the lowest candidates by B3LYP-D4 in C-PCM water, in PySCF, 6 runs (34 atoms): 97 to 1,001 s each on 16 vCPUs (AMD EPYC).", "vibrations by B3LYP-D4 in C-PCM water, in PySCF, 8 runs (34 atoms): 1,355 to 2,656 s each on 32 vCPUs (AMD EPYC, Intel Xeon).", "def2-TZVPD single points in PySCF, in four functionals in SMD water, and in ωB97M-V also in C-PCM and a vacuum, 10 runs (34 atoms): 1,097 to 2,085 s each on 8 vCPUs (AMD EPYC, Intel Xeon).", "search by a learned potential (OrbMol-v2) plus a model of solvation, 4 runs (11 to 21 atoms): 78 to 1,065 s each on 16 vCPUs (AMD EPYC, Intel Xeon).", "relaxation of the lowest candidates by B3LYP-D4 in C-PCM water, in PySCF, 4 runs (8 to 13 atoms): 53 to 437 s each on 4 vCPUs (AMD EPYC).", "vibrations by B3LYP-D4 in C-PCM water, in PySCF, 4 runs (11 to 21 atoms): 85 to 357 s each on 16 vCPUs (AMD EPYC, Intel Xeon).", "relaxation of the lowest candidates by B3LYP-D4 in C-PCM water, in PySCF, 2 runs (21 atoms): 169 to 338 s each on 8 vCPUs (AMD EPYC).", "def2-TZVPD single points in PySCF, in four functionals in SMD water, and in ωB97M-V also in C-PCM and a vacuum, 6 runs (8 to 21 atoms): 84 to 501 s each on 4 vCPUs (AMD EPYC, Intel Xeon).", "search by a learned potential (OrbMol-v2) plus a model of solvation, 2 runs (8 to 10 atoms): 133 to 161 s each on 4 vCPUs (AMD EPYC).", "vibrations by B3LYP-D4 in C-PCM water, in PySCF, 2 runs (8 to 10 atoms): 79 to 86 s each on 4 vCPUs (AMD EPYC)."]}